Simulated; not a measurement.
{"formula": "YScMn2Ge2C", "space_group": "Cm", "property": "electric field gradients and quadrupole couplings", "method": {"name": "r²SCAN", "program": "dft", "known_error": "In our tests on 74 crystals, none a known magnet or with a U, 83 quadrupole couplings lay typically 10% from the measured ones, but small ones can be far off, and in four salts with nearly degenerate d orbitals Fe's Mössbauer splittings were mostly 1.6 to 3 times too large."}, "notes": ["The gradients are for atoms at rest. Vzz is the tensor's principal value of largest size. A coupling is the size of eQVzz/h, for the isotope's tabulated quadrupole moment Q (Stone, IAEA, INDC(NDS)-0833, 2021). A site's number counts its element's sites in the structure's order.", "The gradients are those of the magnetic state, whose order, uneven filling of the orbitals or slight distortion can give a site a gradient or an asymmetry that the structure's symmetry forbids. Where it makes a site's atoms differ, the largest is given. An NQR line leaves out the hyperfine field of that order, which would split it.", "The remaining notes are on the crystal's structure and ground state.", "r²SCAN can give a metal moments that are too large, or that the real one lacks, and can choose the wrong order."], "caution": "Some of these results are doubtful; see the notes after them.", "structure": {"cell": {"a": 10.805, "b": 3.771, "c": 6.937, "beta": 126.14}, "sites": [["Y", "2a", 0, 0, 0], ["Sc", "2a", 0.1273, 0, 0.5612], ["Mn", "2a", 0.3659, 0, 0.2062], ["Mn", "2a", 0.7651, 0, 0.366], ["Ge", "2a", 0.4193, 0, 0.6119], ["Ge", "2a", 0.7067, 0, 0.9458], ["C", "2a", 0.5689, 0, 0.2979]], "relaxed_in": "r²SCAN", "starting_structure": "a calculated one from the Open Quantum Materials Database"}, "values": {"sites": {"Y": {"Vzz_1e21_V_per_m2": 2.78, "asymmetry": 0.82}, "Sc": {"Vzz_1e21_V_per_m2": -1.68, "asymmetry": 0.98, "isotope": "45Sc", "quadrupole_coupling_size_MHz": 8.92, "highest_NQR_line_MHz": 1.71}, "Mn1": {"Vzz_1e21_V_per_m2": -5.45, "asymmetry": 0.28, "isotope": "55Mn", "quadrupole_coupling_size_MHz": 43.5, "highest_NQR_line_MHz": 12.8}, "Mn2": {"Vzz_1e21_V_per_m2": -4.96, "asymmetry": 0.2, "isotope": "55Mn", "quadrupole_coupling_size_MHz": 39.6, "highest_NQR_line_MHz": 11.8}, "Ge1": {"Vzz_1e21_V_per_m2": 10.0, "asymmetry": 0.08, "isotope": "73Ge", "quadrupole_coupling_size_MHz": 47.5, "highest_NQR_line_MHz": 7.92}, "Ge2": {"Vzz_1e21_V_per_m2": 8.15, "asymmetry": 0.04, "isotope": "73Ge", "quadrupole_coupling_size_MHz": 38.6, "highest_NQR_line_MHz": 6.44}, "C": {"Vzz_1e21_V_per_m2": -2.01, "asymmetry": 0.05}}}, "ground_state": {"method": "r²SCAN", "program": "dft", "energy_above_hull_meV_per_atom": 31, "magnetic_order": "ferrimagnetic"}, "notes_on_the_results": {"notes": ["At Y, Mn1, Mn2, Ge1, Ge2 and C, a coarser mesh of k-points may change the gradient by up to a quarter, or by 0.04 × 10²¹ V/m² where it is small.", "Where the asymmetry is near 1, Vzz's sign and axis say little."]}, "run_times": {"this_property": ["r²SCAN single point with electric field gradients, 2 runs (7 atoms, spin-polarised): 2.0 min (1,728 k-points) and 3.8 min (3,600 k-points) on 16 vCPUs (AMD EPYC)."]}}